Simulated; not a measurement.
{"formula": "Mg2Rh3Sn2", "space_group": "R-3m", "property": "orbital make-up of the electronic states", "method": {"name": "r²SCAN, with Löwdin's projections of the states", "program": "our DFT code", "known_error": "In our tests on 61 crystals, our DFT code and VASP agreed within 0.05 eV on a centre and 1 point on a share nine times in ten, but another choice of orbitals often changes a share by 10 to 60% of itself, and typically moves a centre by 0.1 eV, or by 0.3 for an early metal's d and 0.7 for a metal's p."}, "notes": ["Our DFT code projects the states on free atoms' orbitals, made orthogonal by Löwdin's method, and our own script averages over energy, so counts and shares are approximate.", "A shell's centre is the mean energy of the middle 80% of its filled states, over all its element's atoms, and its marks are the means around their 10% and 90% points. Its count includes its share of the bonds, so a formally empty shell has one too.", "Energies are from the Fermi level, and states are counted down to −12 eV, or −17 for Sn 5s and Sn 5p. A shell may have gaps between its marks, so its centre is a mean and needn't be a level. Weight in a distant band can pull a mark far out, and the centre too.", "Densities of states are of both spins, and are converged to about 5%, except beside narrow peaks and in dips. Those at the Fermi level are averaged over about 0.1 eV, so beside a steep edge they take in its tail.", "The rest of the states lies in shells that aren't named, such as most elements' outer s, or in no orbital, as between the atoms. Most metals' empty p shells aren't projected on, so their neighbours' counts and shares take in part of that weight.", "These states are calculated without spin–orbit coupling, which would split Sn 5p."], "caution": "The crystal's structure or ground state is in some doubt; see the notes after the results.", "values": {"filled_shells": {"Rh 4d": {"electrons_per_atom": 8.6, "centre_eV": -2.38, "lower_mark_eV": -4.3, "upper_mark_eV": -1.0}, "Sn 5s": {"electrons_per_atom": 1.4, "centre_eV": -8.12, "lower_mark_eV": -9.7, "upper_mark_eV": -3.5}, "Sn 5p": {"electrons_per_atom": 2.8, "centre_eV": -3.62, "lower_mark_eV": -5.9, "upper_mark_eV": -0.8}}, "states_at_the_fermi_level_per_eV_per_atom": 0.58, "mean_states_per_eV_per_atom_in_ranges_from_the_fermi_level": {"−1.5 to 0 eV": 0.81, "−0.3 to 0 eV": 0.55, "0 to 0.3 eV": 0.42, "0 to 1.5 eV": 0.29}, "shares_at_the_fermi_level_percent": {"Rh 4d": 47, "Sn 5p": 25, "Sn 5s": 3, "the rest": 24}, "states_at_the_fermi_level_per_eV_per_atom_of_its_element": {"Rh 4d": 0.64, "Sn 5s": 0.065, "Sn 5p": 0.51}}, "structure": {"cell": {"a": 4.49, "c": 21.172}, "sites": [["Mg", "6c", 0, 0, 0.1309], ["Rh", "3a", 0, 0, 0], ["Rh", "6c", 0, 0, 0.2609], ["Sn", "6c", 0, 0, 0.3894]], "relaxed_in": "r²SCAN", "starting_structure": "a calculated one from the Alexandria database"}, "ground_state": {"method": "r²SCAN", "program": "our DFT code", "energy_above_hull_meV_per_atom": 65, "magnetic_order": "none"}, "notes_on_the_results": {"notes": ["Within 1.5 eV of the Fermi level the density of states, per eV and atom and averaged over about 0.1 eV, is highest (1.78) at −1.25 eV. It stays above half of that from −2.38 to −1.02 eV, which reaches beyond those 1.5 eV. Within 1.5 eV of the Fermi level it is lowest (0.18) at +0.75 eV.", "The remaining notes are on the crystal's structure and ground state.", "The crystal lies 65 meV per atom above another structure of this formula, one from OQMD in space group R3m."]}, "run_times": {"this_property": ["Our DFT code, r²SCAN single point with density of states (7 atoms, 9×9×9 k-mesh, 17×17×17 k-mesh for the density of states): 16 s on 16 vCPUs (AMD EPYC)."]}}